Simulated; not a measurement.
{"property": "XPS core-level shifts at a defect", "host": "Hf₀.₅Zr₀.₅O₂ in hafnia's polar orthorhombic form, with Hf and Zr in alternate (001) planes", "formula": "HfZrO4", "space_group": "Pc", "defect": "F on a site of O next to Ta on a site of Hf", "symbol": "F_O–Ta_Hf(-2)", "charge": -2, "series": ["Core-level shifts of F in Hf₀.₅Zr₀.₅O₂ in hafnia's polar orthorhombic form, with Hf and Zr in alternate (001) planes", "Core-level shifts of Ta in Hf₀.₅Zr₀.₅O₂ in hafnia's polar orthorhombic form, with Hf and Zr in alternate (001) planes", "Core-level shifts of the host's atoms around a guest on a site of O next to Ta on a site of Hf in Hf₀.₅Zr₀.₅O₂ in hafnia's polar orthorhombic form, with Hf and Zr in alternate (001) planes"], "method": "Every value is calculated by DFT, and not measured, in the plane-wave PAW program VASP 6.6.1. The cell has 144 sites, on a lattice from r²SCAN in our DFT code, with one mean-value k-point, a cutoff of 410 eV and the PAW files F, Hf_sv_GW, O, Ta_pv and Zr_sv. The start is the lowest state of this charge in an earlier search of many sites, shapes and spins, in r²SCAN and HSE06. Its relaxation is in the meta-GGA r²SCAN, as a closed shell. That state's bonds, charges and core levels are used to choose at most three atoms, within 5.5 Å of the defect. On that structure, r²SCAN, the screened hybrid HSE06 and the GGA PBEsol give each one's binding energy as the difference of two total energies (ΔSCF), without and with a whole core hole. Its electron leaves the cell, the valence electrons relax, and the atoms and the other core electrons are held. The hole has no spin, and there is no spin–orbit coupling. Such an energy holds a constant of the PAW file, so only its shift is given, from a reference in the same supercell. Our own code aligns each cell with the perfect one by its far atoms' core levels, and takes out the potential of a charged defect's images, as Kumagai and Oba's point charges (Phys. Rev. B 89, 195205) in the crystal's calculated static permittivity. Bader charges are from critic2, with the smooth valence density summed in the whole density's basins, so they can differ from all-electron ones. The warm-ups start from neutral atoms' density, which in a charged cell draws a harmless warning from VASP's mixer (BRMIX).", "definitions": "A positive shift is to a higher binding energy. It's that between two peaks of one sample, with one Fermi level, in the limit of few defects. A defect that moves the Fermi level also moves all the peaks together, which isn't counted. A charged defect's own potential is counted, with no screening by free carriers or by a nearby defect of the other sign. The initial-state part is from the Kohn–Sham core level in the ground state, and the screening part is the rest, which is negative where the electrons screen the hole better than at the reference. The final state is the one that an SCF with a closed shell reached, and there are no satellites, widths or intensities. Few atoms lie beside a dilute defect, so a shift doesn't show that its peak could be seen. A small v is a vacancy.", "lab_check": "This method missed its lab check, whose mark was a mean miss of 25%. On 36 shifts of a host's atom with one or two known bonds changed, r²SCAN's mean miss was 0.63 eV, or 56% of the measured shifts' mean size (59% in HSE06 and 52% in PBEsol). Of the 34 that were measured at 0.3 eV or more, it gave 33 the right sign and 1 almost no shift, but it gave the smaller shift of Si–H in silicon the wrong sign. All are lines of O, C, Si, Ge or As, so no metal's line was checked, and none was measured at a lone defect in a bulk crystal. They are of the same bond at a surface, at an interface or in a film, where its strain, screening and charge differ. Our shift was too large in 13 of the 14 where our defect was charged (mostly O–H), and too small in 15 of the 22 where it was neutral. On 6 shifts between two forms of a guest, mostly in heavily doped or implanted samples, r²SCAN's mean miss was 2.55 eV (89%), with every sign right. Most of that miss is from two shifts in SiO₂ between forms of opposite charge, which it made about 2.5 times too large.", "known_error": "In our tests in r²SCAN, a cell about twice as large moved 35 shifts at 16 charged defects by a mean 0.02 eV (1.5% of their mean size) and at most 0.08, and 12 shifts at 6 neutral ones by a mean 0.04 eV (6%) and at most 0.15, at a deep defect in silicon. A cutoff of 600 eV with harder PAW files for the light elements moved 20 shifts by a mean 0.01 eV (0.7%). Like atoms' core levels in the perfect cells differ by up to 0.04 eV, and mostly by under 0.01, so a shift of under 0.1 eV means little. Searching 61 defects again, with three times the random moves, found a lower state at 7 of their 183 stable charges (4%).", "notes": ["In our test on one pair of gas molecules, the frozen core of this PAW file for Ta made the Ta 4f shift 16% larger than all-electron ΔSCF's in PySCF.", "In our tests on a few gas molecules, this PAW file for Hf, with its frozen core, made Hf 4f shifts from the HfO₂ molecule's line about 0.3 eV (19%) larger than all-electron ΔSCF's in PySCF."], "lines": [{"line": "F 1s", "atom": "F1", "which": "the defect's own F", "neighbours_in_r²SCAN": "2 Zr at 2.15 to 2.35 Å, 1 Hf at 2.18 Å and 6 O at 2.46 to 2.78 Å", "Bader_charge_in_r²SCAN_e": -0.81, "against": "the line of F_O(+1) in the same crystal", "shift_eV": {"r²SCAN": -0.7, "HSE06": -0.7, "PBEsol": -0.65}, "agreement_between_methods": "The three methods agree on the sign. They span 0.05 eV, or 7% of their mean size.", "parts_in_r²SCAN_eV": {"initial_state": -0.67, "screening": -0.03}, "alignment_and_images_included_in_r²SCAN_eV": -0.44, "reference_sites_in_r²SCAN": [{"neighbours": "2 Hf at 2.14 to 2.28 Å, 1 Zr at 2.32 Å and 5 O at 2.49 to 2.73 Å", "Bader_charge_e": -0.81}]}, {"line": "Ta 4f", "atom": "Ta2", "which": "the defect's own Ta", "neighbours_in_r²SCAN": "6 O at 2.02 to 2.60 Å and 1 Zr at 2.93 Å", "Bader_charge_in_r²SCAN_e": 1.65, "against": "the line of Ta_Hf(+1) in the same crystal", "shift_eV": {"r²SCAN": -3.59, "HSE06": -3.99, "PBEsol": -3.12}, "agreement_between_methods": "The three methods agree on the sign. They span 0.87 eV, or 24% of their mean size.", "parts_in_r²SCAN_eV": {"initial_state": -2.86, "screening": -0.73}, "alignment_and_images_included_in_r²SCAN_eV": -0.39, "reference_sites_in_r²SCAN": [{"neighbours": "7 O at 1.93 to 2.21 Å", "Bader_charge_e": 2.94}]}, {"line": "Hf 4f", "atom": "Hf7", "which": "the Hf whose bonds the defect changes most, or one of several such, which is on or near a site of its own, 2.2 Å from the nearest part of the defect", "neighbours_in_r²SCAN": "6 O at 2.05 to 2.21 Å and 1 F at 2.18 Å", "Bader_charge_in_r²SCAN_e": 2.66, "against": "the line of Hf in the perfect crystal", "note": "With the hole the lowest empty level lies only 0.13 eV in r²SCAN and 0.07 eV in PBEsol above the highest filled one, at this k-point, and the far atoms feel only part of the charge that they do of a hole in the perfect crystal (66% in r²SCAN and 66% in PBEsol). So some charge may have fallen towards that hole, or another final state may lie close by, and this shift is less sure.", "shift_eV": {"r²SCAN": -0.28, "HSE06": -0.21, "PBEsol": -0.29}, "agreement_between_methods": "The three methods agree on the sign. They span 0.08 eV, or 31% of their mean size.", "parts_in_r²SCAN_eV": {"initial_state": -0.13, "screening": -0.15}, "alignment_and_images_included_in_r²SCAN_eV": -0.3, "reference_sites_in_r²SCAN": [{"neighbours": "7 O at 2.04 to 2.25 Å", "Bader_charge_e": 2.66}]}], "structure_in_r²SCAN": {"shape": "One F lies 0.30 Å from a 4-fold site of O, with 2 Zr at 2.15 to 2.35 Å, 1 Hf at 2.18 Å and 6 O at 2.46 to 2.78 Å. One Ta lies 0.76 Å from a 7-fold site of Hf, with 6 O at 2.02 to 2.60 Å and 1 Zr at 2.93 Å. Those two atoms are 3.08 Å apart. Of the host's other atoms, these have drawn together: O–Hf from 3.44 to 2.42 Å. The site of O that holds F is of kind 2 of 4, which has 2 Hf at 2.13 to 2.25 Å and 2 Zr at 2.13 to 2.26 Å in the perfect crystal.", "largest_force_eV_per_Å": 0.03, "triplet_above_the_closed_shell_at_this_structure_and_k_point_eV": 0.87, "nearest_and_most_shifted_atoms": {"columns": "atom, x, y and z (Å from the defect's middle), Bader charge (e), and initial-state shift (eV; F 1s, Hf 4f, O 1s, Ta 4f and Zr 3d) from its own site in the perfect crystal, or for one of the defect's own atoms from its reference", "rows": ["F1 0.551 -1.080 -0.948 -0.81 -0.67", "Ta2 -0.551 1.080 0.948 +1.65 -2.86", "O3 -1.559 2.193 -0.403 -1.30 -0.19", "O4 0.895 1.465 -0.464 -1.30 +0.12", "O5 -0.375 1.150 3.048 -1.31 -0.02", "Zr6 -1.048 -1.835 -2.177 +2.67 -0.14", "Hf7 2.047 -1.828 0.453 +2.66 -0.13", "O8 -1.999 -0.427 1.635 -1.33 -0.28", "O9 0.593 -0.754 1.577 -1.34 -0.24", "Zr10 1.666 0.585 -2.171 +2.66 -0.21", "O11 0.611 -0.805 -3.396 -1.34 -0.18", "O12 3.024 -0.452 -0.852 -1.35 -0.28", "O13 -2.615 2.153 2.099 -1.34 +0.07", "O14 1.162 -3.535 -0.253 -1.33 -0.27", "O15 -1.496 -2.864 -0.343 -1.32 -0.22", "O16 -2.278 -0.586 -0.972 -1.30 -0.61", "Zr17 -0.857 3.196 2.948 +2.38 -0.87", "Zr18 1.639 0.551 2.985 +2.43 -1.02", "Hf19 1.811 2.987 0.652 +2.37 -0.55", "O20 0.515 -0.949 4.227 -1.34 -0.38", "O21 -1.503 2.323 4.964 -1.31 -0.39", "O22 3.277 4.593 1.693 -1.33 -0.45", "O23 3.124 4.640 -0.867 -1.34 -0.59"]}, "references": {"F_O(+1)": "One F lies on a 3-fold site of O, with 2 Hf at 2.14 to 2.28 Å, 1 Zr at 2.32 Å and 5 O at 2.49 to 2.73 Å. The site of O that holds F is of kind 3 of 4, which has 2 Hf at 2.04 to 2.13 Å and 1 Zr at 2.17 Å in the perfect crystal.", "Ta_Hf(+1)": "One Ta lies on a 7-fold site of Hf, with 7 O at 1.93 to 2.21 Å."}, "primitive_cell_Å": ["0.0000 5.0511 0.0000", "-0.0077 0.0000 5.0781", "5.2654 0.0000 -0.0080"], "supercell_matrix": [[-2, 1, -1], [1, -2, -1], [-1, -2, 1]], "nearest_image_Å": 12.5}, "run_times": ["r²SCAN relaxation in VASP, with core levels and a triplet's single point, 3 runs (144 atoms): 752 to 1,055 s each on 16 vCPUs (AMD EPYC, Intel Xeon).", "r²SCAN relaxation of the perfect cell in VASP, with core levels (144 atoms): 748 s on 16 vCPUs (AMD EPYC).", "r²SCAN single point in VASP, and its Bader charges in critic2, 4 runs (144 atoms): 203 to 354 s each on 16 vCPUs (AMD EPYC, Intel Xeon).", "r²SCAN single points without a core hole and with each, in VASP, from a semilocal warm-up, 5 runs (144 atoms): 438 to 1,071 s each on 16 vCPUs (AMD EPYC, Intel Xeon).", "HSE06 single point without a core hole, in VASP, from a semilocal warm-up, 4 runs (144 atoms): 1,034 to 1,345 s each on 16 vCPUs (AMD EPYC, Intel Xeon).", "HSE06 single point with a core hole, in VASP, from a semilocal warm-up, 10 runs (144 atoms): 953 to 2,917 s each on 16 vCPUs (AMD EPYC, Intel Xeon).", "PBEsol single points without a core hole and with each, in VASP, from a semilocal warm-up, 5 runs (144 atoms): 162 to 831 s each on 16 vCPUs (AMD EPYC, Intel Xeon).", "PBEsol single point without a core hole, in VASP, from a semilocal warm-up (144 atoms): 122 s on 16 vCPUs (AMD EPYC)."]}